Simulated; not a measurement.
{"formula": "FeP2O7", "space_group": "P2_1/c", "property": "electric field gradients and quadrupole couplings", "method": {"name": "r²SCAN+U (U = 2.5 eV on Fe)", "program": "dft", "known_error": "In our tests on 74 crystals, none a known magnet or with a U, 83 quadrupole couplings lay typically 10% from the measured ones, but small ones can be far off, and in four salts with nearly degenerate d orbitals Fe's Mössbauer splittings were mostly 1.6 to 3 times too large."}, "notes": ["The gradients are for atoms at rest. Vzz is the tensor's principal value of largest size. A coupling is the size of eQVzz/h, for the isotope's tabulated quadrupole moment Q (Stone, IAEA, INDC(NDS)-0833, 2021). A site's number counts its element's sites in the structure's order.", "The gradients are those of the magnetic state, whose order, uneven filling of the orbitals or slight distortion can give a site a gradient or an asymmetry that the structure's symmetry forbids. Where it makes a site's atoms differ, the largest is given. An NQR line leaves out the hyperfine field of that order, which would split it.", "The remaining notes are on the crystal's structure and ground state.", "r²SCAN+U can choose the wrong magnetic order, or give one to a crystal that really has none."], "caution": "Some of these results are doubtful; see the notes after them.", "structure": {"cell": {"a": 8.402, "b": 5.232, "c": 13.393, "beta": 109.37}, "sites": [["Fe", "4e", 0.2305, 0.2443, 0.1464], ["P", "4e", 0.1886, 0.731, 0.9766], ["P", "4e", 0.3366, 0.7381, 0.8077], ["O", "4e", 0.0181, 0.7486, 0.39], ["O", "4e", 0.2198, 0.0385, 0.5202], ["O", "4e", 0.2435, 0.547, 0.2372], ["O", "4e", 0.2591, 0.0221, 0.2732], ["O", "4e", 0.2124, 0.5699, 0.5611], ["O", "4e", 0.329, 0.711, 0.4236], ["O", "4e", 0.4782, 0.2468, 0.6802]], "relaxed_in": "r²SCAN+U (U = 2.5 eV on Fe)", "starting_structure": "a calculated one from the Materials Project"}, "values": {"sites": {"Fe": {"Vzz_1e21_V_per_m2": 1.05, "asymmetry": 0.39}, "P1": {"Vzz_1e21_V_per_m2": 4.18, "asymmetry": 0.17}, "P2": {"Vzz_1e21_V_per_m2": 4.28, "asymmetry": 0.38}, "O1": {"Vzz_1e21_V_per_m2": 7.36, "asymmetry": 0.9, "Vzz_axis": "towards a neighbouring P", "isotope": "17O", "quadrupole_coupling_size_MHz": 4.55, "highest_NQR_line_MHz": 1.22}, "O2": {"Vzz_1e21_V_per_m2": 7.6, "asymmetry": 0.94, "Vzz_axis": "towards a neighbouring P", "isotope": "17O", "quadrupole_coupling_size_MHz": 4.7, "highest_NQR_line_MHz": 1.25}, "O3": {"Vzz_1e21_V_per_m2": 8.18, "asymmetry": 0.98, "isotope": "17O", "quadrupole_coupling_size_MHz": 5.06, "highest_NQR_line_MHz": 1.34}, "O4": {"Vzz_1e21_V_per_m2": 7.55, "asymmetry": 0.53, "Vzz_axis": "towards a neighbouring P", "isotope": "17O", "quadrupole_coupling_size_MHz": 4.67, "highest_NQR_line_MHz": 1.33}, "O5": {"Vzz_1e21_V_per_m2": 8.76, "asymmetry": 0.76, "Vzz_axis": "towards a neighbouring P", "isotope": "17O", "quadrupole_coupling_size_MHz": 5.42, "highest_NQR_line_MHz": 1.49}, "O6": {"Vzz_1e21_V_per_m2": 13.4, "asymmetry": 0.4, "Vzz_axis": "at 24° to its shortest bond (to P)", "isotope": "17O", "quadrupole_coupling_size_MHz": 8.31, "highest_NQR_line_MHz": 2.42}, "O7": {"Vzz_1e21_V_per_m2": -8.35, "asymmetry": 0.9, "Vzz_axis": "at 89° to its shortest bond (to P)", "isotope": "17O", "quadrupole_coupling_size_MHz": 5.17, "highest_NQR_line_MHz": 1.39}}}, "ground_state": {"method": "r²SCAN+U", "program": "dft", "energy_above_hull_meV_per_atom": 105, "magnetic_order": "ferromagnetic", "kind_of_order_is_decided_in_this_method": false}, "notes_on_the_results": {"notes": ["By Löwdin's projections, O5's p orbital along the axis of Vzz holds 1.59 electrons, and the two across it 1.76 each on average; O6's p orbital along the axis of Vzz holds 1.48 electrons, and the two across it 1.80 each on average; O7's p orbital along the axis of Vzz holds 1.81 electrons, and the two across it 1.62 each on average. These counts move charge from anions to cations, so they compare only between sites with like neighbours, and to about 0.03 electron. In our tests such counts followed large changes of a gradient, but not always those of about 10%.", "At Fe, P1 and P2, a coarser mesh of k-points may change the gradient by up to a quarter, or by 0.04 × 10²¹ V/m² where it is small.", "Where the asymmetry is near 1, Vzz's sign and axis say little.", "The remaining notes are on the crystal's structure and ground state.", "Another structure of this formula, one from the Materials Project in space group P2_1/c too but with its atoms arranged differently, lies 7 meV per atom below the crystal.", "The magnetic order is undecided, since the lowest states are too close to rank with confidence.", "The electrons with a U may settle in several states, and this is the lowest that a search found in this cell.", "The ground state's Fermi level lies about 0.5 eV below a gap of about 2.3 eV, with 4 holes between them for every 40 atoms.", "The crystal comes out as a metal with its U, which suits insulators: a U favours moments, and an order of charges or orbitals that would open a gap can be missed."]}, "run_times": {"this_property": ["r²SCAN+U single point with electric field gradients, 2 runs (40 atoms, spin-polarised): 1.7 min (100 k-points) and 4.2 min (168 k-points) on 16 vCPUs (Intel Xeon).", "r²SCAN+U single point (40 atoms, 192 k-points, spin-polarised): 4.5 min on 16 vCPUs (Intel Xeon).", "Together these used 2.8 vCPU-hours."]}}